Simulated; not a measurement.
{"formula": "C", "space_group": "Fd-3m", "property": "the optical frequencies, with the atoms that move in each", "method": {"name": "lattice dynamics at Γ, starting from the crystal as relaxed in BEEF-vdW", "program": "VASP 6.6.1", "run_in": "BEEF-vdW", "as_run": ["VASP calculated the vibrations at Γ from displacements in BEEF-vdW, for the relaxed crystal."], "in_general": "The harmonic frequencies at the zone centre of the primitive cell are calculated in the ground state's own method and magnetic order, for a metal or an insulator. They leave out the longitudinal shift, anharmonicity and the rest of the zone, so they can't show that a crystal is stable. Against 15 or more crystals' measurements, r²SCAN's and HSE06's highest frequency was typically 2 or 3% off, more if soft. Our DFT code gives the force constants, or VASP the forces on displaced atoms, from which our own scripts take them. The scripts impose the crystal's symmetry and the acoustic sum rule, and find the modes."}, "notes": ["VASP calculated the vibrations at Γ from displacements in BEEF-vdW, for the relaxed crystal."], "structure": {"origin_choice": 2, "cell": {"a": 3.57}, "sites": [["C", "8a", 0.125, 0.125, 0.125]], "relaxed_in": "BEEF-vdW", "starting_structure": "a measured one from the Crystallography Open Database"}, "values": {"lowest_optical_vibration_at_Γ_in_cm⁻¹": 1299, "highest_vibration_at_Γ_without_the_longitudinal_shift_in_cm⁻¹": 1299}, "notes_on_the_results": {"notes": ["Optical vibrations at Γ in cm⁻¹: 1299 (×3).", "The root mean square of all the frequencies at Γ, with the three acoustic ones as zero, is 918 cm⁻¹."]}, "run_times": {"this_calculation": ["VASP, BEEF-vdW forces in one displaced cell for Γ phonons (2 atoms, 9×9×9 k-mesh): 15 s on 16 vCPUs (Intel Xeon)."]}}